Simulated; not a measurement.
{"material": "amorphous SiO₂/largely crystalline HfO₂ with an oxide layer of 75% Ba and 25% Rb", "family": "dipole layers between amorphous silica and largely crystalline hafnia", "design": {"dopant": "Ba", "codopant": "Rb", "share": 25}, "added_cations_1e14_per_cm2": {"Ba": 5.44, "Rb": 1.81}, "method": "Learned potentials made this structure. NEP89 quenched the two films, and PET-MAD relaxed them, and then, with every mass set to 25 u, melted the middle of the stack at 5000 K, held it at 3200 K for 4.5 ps, cooled it to 1400 K in 9 ps and then to 100 K, and relaxed it. r²SCAN at 500 eV (PAW, Γ point, dipole correction) then relaxed it for up to 12 steps, towards 0.12 eV/Å. Atoms tagged 0 stayed where the potentials put them, and those tagged 2 moved as one body. The undoped stacks' and crystalline oxides' values were calculated beforehand in the DFT code, with the same PAW files. A threshold shift is the vacuum step of a blank, which is the same stack with a layer of HfO₂, less this stack's.", "check_against_measurements": "This method missed its check: for six elements, differences between mean shifts were 0.32 V off, where 0.25 was allowed and predicting no change gives 0.44. That supports a large change's direction, and not its size. The other quantities are unchecked. No measured shift was compared for Ba. No measured shift was compared for Rb.", "limits": "There is no silicon channel, gate metal or fixed charge, and the layer was put at the interface by hand. The potentials have no explicit long-range electrostatics. PET-MAD's energies favour large dipoles more than r²SCAN's do, so it probably exaggerates differences between layers. The slab's free faces can set its gap. The melt's height is fixed by an assumed volume for each oxide, which the added thickness mostly repeats.", "note": "This is one small glass. Its step scatters from glass to glass by 0.6 to 1.2 V, depending on the layer, so only the mean of many is a prediction. A state's shares are as the DFT code divides it among the atoms, and another division would give other shares.", "zero_of_the_shifts": "The blank only adds HfO₂ to HfO₂, which should shift nothing, yet its vacuum step lies 0.26 ± 0.05 V from that of the stack with no layer, for an unknown cause. So the zero of these shifts is unsure by about that much, and those from the blank were mostly more negative than the measured ones.", "threshold_shift_of_all_cells_V": {"mean": -1.419, "standard_error": 0.091, "cells": 123, "mean_from_the_stack_with_no_layer": -1.155}, "r2SCAN": {"vacuum_step_hafnia_less_silica_eV": -1.456, "slab_gap_eV": 3.915, "highest_filled_state_shares": {"O": 0.92, "Si": 0.02, "Hf": 0.0, "Ba": 0.05, "Rb": 0.0}, "lowest_empty_state_shares": {"O": 0.39, "Si": 0.0, "Hf": 0.61, "Ba": 0.0, "Rb": 0.0}, "threshold_shift_V": -0.369, "largest_force_left_eV_per_angstrom": 0.527, "dopants": {"Ba": {"effective_coordination_number": 4.99, "oxygen_bond_angstrom": 2.659, "share_of_its_oxygens_on_Si": 0.78, "share_of_its_oxygens_on_Hf": 0.35}, "Rb": {"effective_coordination_number": 5.76, "oxygen_bond_angstrom": 3.039, "share_of_its_oxygens_on_Si": 0.75, "share_of_its_oxygens_on_Hf": 0.42}}, "Si_O_Si_bridges": 41, "oxygens_on_one_Si": 14, "O_O_bonds": 0}, "structure_from_the_learned_potentials": {"cell_angstrom": [10.5, 10.5, 30.0], "elements": "O Si O O O O O O Si Si O O O Si O O O Si O O Si O O O Si Si O Si Si Si Si O O O O O O Si Si O Si O Si O O O O O Si Si O O O Si O O O Si O O Si O Si O O Si Si O O O O O Hf O O O Hf O O O O O O O O O Hf O Hf O O O O O O O Hf O O O O O Hf O Hf O O O Hf O Hf Hf Hf O O O Hf O Hf Hf O O O Hf Hf O Hf O Hf O O Hf O O O Hf O Hf Hf Hf O Hf O O Ba O O O Ba O Ba O O O Rb Ba Rb Ba Ba", "tags": "110000110001111101010001101100011000100010010101110001001001010101101000212111222211222212122122111221111212222212121111211221222122111112122111111111111111111", "positions_angstrom": [[5.105, 5.322, 14.033], [0.628, 1.373, 9.559], [7.84, 9.416, 5.914], [8.157, 5.403, 7.703], [1.144, 0.239, 6.16], [3.814, 4.537, 5.901], [6.253, 8.661, 10.41], [6.988, 0.838, 9.827], [5.002, 1.686, 6.436], [2.759, 5.348, 6.864], [5.724, 2.92, 5.69], [6.893, 4.199, 15.388], [5.249, 2.704, 10.473], [4.7, 1.473, 11.471], [7.712, 6.847, 11.273], [1.953, 0.127, 13.444], [7.448, 3.324, 9.211], [9.265, 6.681, 10.864], [1.737, 1.59, 8.282], [3.016, 6.333, 16.896], [8.158, 5.497, 6.075], [0.932, 2.723, 5.962], [3.029, 6.828, 6.282], [9.288, 5.277, 9.924], [1.754, 1.254, 12.349], [9.995, 9.21, 8.966], [9.801, 8.216, 10.277], [8.304, 4.118, 16.266], [6.322, 9.556, 6.48], [4.019, 7.942, 6.898], [8.679, 4.283, 8.753], [5.418, 5.975, 10.215], [0.765, 2.414, 12.9], [1.177, 5.092, 6.762], [6.14, 9.698, 8.098], [0.122, 8.522, 5.917], [2.946, 8.941, 16.985], [4.744, 5.787, 8.76], [5.435, 4.437, 6.144], [9.903, 0.354, 9.015], [4.275, 6.597, 13.461], [5.652, 0.36, 5.819], [0.051, 3.935, 6.54], [7.331, 4.446, 12.756], [9.838, 3.474, 7.935], [7.336, 6.644, 14.479], [8.956, 8.503, 7.953], [1.293, 0.56, 10.864], [2.733, 7.677, 15.964], [6.261, 2.233, 9.31], [4.578, 7.365, 8.334], [5.369, 8.294, 6.066], [9.338, 4.465, 5.586], [6.159, 7.193, 11.084], [8.583, 6.984, 5.675], [2.973, 9.179, 6.807], [0.005, 2.679, 10.205], [1.333, 9.26, 6.764], [5.412, 1.902, 7.981], [3.199, 1.988, 11.906], [9.041, 8.372, 6.332], [5.693, 1.23, 12.674], [1.845, 1.586, 6.663], [4.608, 0.17, 10.38], [5.596, 4.886, 7.707], [6.805, 5.191, 14.039], [5.951, 10.043, 9.671], [3.397, 1.702, 6.253], [10.311, 6.401, 12.018], [3.217, 5.222, 8.446], [0.969, 8.95, 8.321], [6.674, 5.241, 5.446], [6.533, 7.652, 24.128], [3.836, 0.641, 18.953], [10.49, 5.913, 24.501], [9.723, 5.934, 20.795], [7.895, 9.405, 18.643], [9.46, 4.04, 18.997], [2.432, 9.409, 24.548], [5.236, 9.401, 24.497], [2.75, 4.154, 22.724], [0.031, 4.165, 22.538], [7.013, 7.442, 18.905], [6.614, 2.325, 20.618], [2.432, 5.904, 24.542], [8.006, 0.655, 22.737], [6.532, 0.652, 24.124], [7.678, 9.406, 24.554], [0.218, 3.939, 20.438], [0.037, 0.656, 22.541], [6.782, 5.843, 20.798], [10.482, 2.417, 24.492], [2.756, 0.654, 22.733], [1.898, 7.345, 19.547], [5.287, 7.646, 22.539], [8.009, 7.659, 22.743], [3.053, 9.223, 19.013], [4.09, 9.334, 20.859], [7.634, 9.018, 16.795], [5.279, 4.151, 22.532], [2.426, 2.408, 24.543], [1.261, 9.705, 19.838], [5.436, 0.65, 20.332], [9.49, 7.724, 18.762], [2.922, 2.586, 18.943], [0.039, 7.67, 22.548], [1.807, 4.508, 19.395], [8.003, 4.16, 22.731], [3.87, 5.903, 23.015], [7.673, 2.406, 24.543], [9.121, 5.909, 23.027], [1.282, 4.158, 24.121], [3.159, 5.911, 18.908], [5.285, 0.648, 22.536], [2.364, 2.428, 17.131], [5.235, 5.897, 24.493], [5.666, 7.606, 20.47], [9.292, 0.596, 18.794], [0.134, 7.845, 20.341], [8.215, 5.786, 19.244], [5.231, 2.404, 24.49], [6.607, 9.423, 20.407], [1.382, 7.744, 15.137], [1.288, 7.659, 24.131], [1.283, 0.658, 24.126], [4.163, 5.875, 20.813], [3.872, 9.405, 23.02], [7.678, 5.902, 24.552], [9.116, 2.409, 23.018], [4.418, 7.638, 18.86], [10.488, 9.417, 24.512], [3.866, 2.405, 23.013], [4.106, 2.471, 20.852], [8.269, 2.672, 17.014], [9.39, 9.393, 20.933], [7.986, 2.346, 19.016], [1.276, 2.137, 20.09], [6.528, 4.153, 24.12], [10.458, 0.614, 20.41], [9.125, 9.409, 23.032], [2.757, 7.657, 22.736], [5.549, 4.114, 20.434], [9.317, 2.353, 20.89], [6.714, 0.717, 18.659], [0.406, 2.055, 15.707], [8.222, 5.51, 17.181], [9.606, 4.222, 15.342], [3.986, 7.621, 14.766], [9.519, 7.203, 15.764], [6.936, 4.165, 18.948], [1.508, 4.468, 11.414], [5.315, 7.413, 12.45], [2.953, 6.24, 12.673], [4.3, 4.156, 18.74], [6.137, 9.64, 14.413], [5.9, 6.769, 16.677], [4.424, 2.702, 15.067], [8.468, 2.517, 12.038], [1.477, 8.365, 12.516]]}, "structure_after_r2SCAN": {"cell_angstrom": [10.5, 10.5, 30.0], "elements": "O Si O O O O O O Si Si O O O Si O O O Si O O Si O O O Si Si O Si Si Si Si O O O O O O Si Si O Si O Si O O O O O Si Si O O O Si O O O Si O O Si O Si O O Si Si O O O O O Hf O O O Hf O O O O O O O O O Hf O Hf O O O O O O O Hf O O O O O Hf O Hf O O O Hf O Hf Hf Hf O O O Hf O Hf Hf O O O Hf Hf O Hf O Hf O O Hf O O O Hf O Hf Hf Hf O Hf O O Ba O O O Ba O Ba O O O Rb Ba Rb Ba Ba", "tags": "110000110001111101010001101100011000100010010101110001001001010101101000212111222211222212122122111221111212222212121111211221222122111112122111111111111111111", "positions_angstrom": [[5.533, 4.68, 13.178], [0.71, 1.289, 9.564], [7.84, 9.416, 5.914], [8.157, 5.403, 7.703], [1.144, 0.239, 6.16], [3.814, 4.537, 5.901], [6.458, 8.657, 10.39], [7.008, 0.818, 9.806], [5.002, 1.686, 6.436], [2.759, 5.348, 6.864], [5.724, 2.92, 5.69], [7.23, 3.344, 14.573], [5.226, 2.572, 10.504], [4.741, 1.292, 11.455], [7.827, 6.766, 11.23], [2.379, -0.688, 13.012], [7.448, 3.324, 9.211], [9.371, 6.624, 10.807], [1.737, 1.59, 8.282], [3.304, 5.14, 16.3], [8.158, 5.497, 6.075], [0.932, 2.723, 5.962], [3.029, 6.828, 6.282], [9.422, 5.298, 9.83], [1.942, 0.633, 12.206], [9.995, 9.21, 8.966], [9.875, 8.18, 10.254], [8.592, 3.192, 15.523], [6.322, 9.556, 6.48], [4.019, 7.942, 6.898], [8.679, 4.283, 8.753], [5.585, 5.939, 10.108], [0.757, 1.415, 12.979], [1.177, 5.092, 6.762], [6.14, 9.698, 8.098], [0.122, 8.522, 5.917], [3.016, 7.779, 16.448], [4.744, 5.787, 8.76], [5.435, 4.437, 6.144], [9.903, 0.354, 9.015], [4.551, 5.934, 12.91], [5.652, 0.36, 5.819], [0.051, 3.935, 6.54], [7.933, 3.883, 12.04], [9.838, 3.474, 7.935], [7.719, 5.851, 13.914], [8.956, 8.503, 7.953], [1.463, 0.254, 10.638], [2.933, 6.496, 15.425], [6.269, 2.235, 9.32], [4.578, 7.365, 8.334], [5.369, 8.294, 6.066], [9.338, 4.465, 5.586], [6.317, 7.151, 10.951], [8.583, 6.984, 5.675], [2.973, 9.179, 6.807], [0.105, 2.497, 10.378], [1.333, 9.26, 6.764], [5.412, 1.902, 7.981], [3.24, 1.668, 11.993], [9.041, 8.372, 6.332], [5.771, 0.968, 12.614], [1.845, 1.586, 6.663], [4.62, 0.023, 10.337], [5.596, 4.886, 7.707], [7.206, 4.471, 13.299], [6.004, 10.008, 9.656], [3.397, 1.702, 6.253], [10.36, 6.417, 12.038], [3.217, 5.222, 8.446], [0.969, 8.95, 8.321], [6.674, 5.241, 5.446], [6.888, 6.526, 23.461], [4.178, -0.5, 18.31], [10.844, 4.788, 23.834], [10.051, 4.815, 20.102], [8.241, 8.355, 18.055], [9.823, 2.933, 18.27], [2.786, 8.284, 23.881], [5.591, 8.275, 23.83], [3.105, 3.028, 22.057], [0.385, 3.04, 21.871], [7.372, 6.385, 18.274], [6.964, 1.257, 19.933], [2.787, 4.778, 23.875], [8.361, -0.47, 22.07], [6.887, -0.473, 23.457], [8.033, 8.28, 23.887], [0.526, 2.831, 19.763], [0.392, -0.469, 21.874], [7.139, 4.748, 20.123], [10.837, 1.291, 23.825], [3.111, -0.471, 22.066], [2.237, 6.218, 18.948], [5.642, 6.521, 21.872], [8.363, 6.534, 22.076], [3.344, 8.094, 18.433], [4.436, 8.207, 20.221], [7.871, 8.086, 16.216], [5.634, 3.026, 21.864], [2.781, 1.283, 23.876], [1.566, 8.587, 19.241], [5.776, -0.435, 19.675], [9.851, 6.653, 18.085], [3.259, 1.463, 18.362], [0.393, 6.545, 21.881], [2.172, 3.373, 18.818], [8.357, 3.035, 22.064], [4.225, 4.778, 22.348], [8.028, 1.28, 23.876], [9.475, 4.784, 22.36], [1.637, 3.032, 23.454], [3.502, 4.781, 18.288], [5.64, -0.478, 21.869], [2.667, 1.288, 16.574], [5.59, 4.771, 23.826], [6.007, 6.51, 19.808], [9.662, -0.442, 18.062], [0.464, 6.738, 19.68], [8.564, 4.718, 18.536], [5.586, 1.279, 23.823], [6.927, 8.345, 19.759], [1.652, 6.405, 14.499], [1.643, 6.534, 23.464], [1.638, -0.468, 23.459], [4.524, 4.764, 20.159], [4.226, 8.279, 22.353], [8.033, 4.777, 23.885], [9.471, 1.284, 22.351], [4.746, 6.532, 18.206], [10.843, 8.292, 23.845], [4.221, 1.28, 22.346], [4.46, 1.34, 20.203], [8.491, 1.73, 16.27], [9.684, 8.293, 20.242], [8.293, 1.301, 18.299], [1.59, 1.014, 19.453], [6.883, 3.028, 23.452], [10.759, -0.482, 19.746], [9.479, 8.284, 22.365], [3.112, 6.531, 22.069], [5.916, 3.034, 19.768], [9.63, 1.255, 20.207], [7.053, -0.34, 18.016], [0.518, 0.915, 15.465], [8.562, 4.539, 16.484], [9.918, 3.24, 14.626], [4.252, 6.652, 14.38], [9.747, 6.57, 15.11], [7.277, 3.109, 18.261], [0.922, 4.017, 12.364], [5.389, 7.217, 12.261], [3.257, 5.555, 12.083], [4.644, 3.027, 18.094], [5.387, 9.388, 14.557], [6.274, 5.908, 16.004], [4.438, 2.546, 14.727], [8.555, 1.548, 12.057], [2.036, 7.802, 11.659]]}, "run_times": ["melt and quench of 2 cells with the learned potential PET-MAD, 64 runs (159 atoms): 1,761 to 6,635 s each on 4 vCPUs (AMD EPYC, Intel Xeon).", "r²SCAN relaxation, 123 runs (159 atoms): 126 to 4,817 s each on 16 vCPUs (AMD EPYC, Intel Xeon).", "HSE06 single point, 4 runs (159 atoms): 655 to 1,001 s each on 16 vCPUs (Intel Xeon)."]}